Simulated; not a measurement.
{"formula": "Y5Ni2Ag", "space_group": "I4/mcm", "property": "magnetic ground state among collinear orders", "method": {"name": "r²SCAN", "program": "dft", "known_error": "On metals of V to Ni other than oxides and halides in our tests, it told rightly whether a magnet has a net moment or is an antiferromagnet in 82 of 96, made strong magnets' net moments 14% too large on average, and gave moments to 13 of 22 that have no magnetic order. Its competing phases and elements may have used any of our builds. Put on one zero, their energies agreed within 0.13 meV per atom in nine of ten, but about one magnetic run in fifty ended in another state."}, "structure": {"cell": {"a": 7.65, "c": 13.152}, "sites": [["Y", "4c", 0, 0, 0], ["Y", "16l", 0.1614, 0.6614, 0.1362], ["Ni", "8h", 0.3737, 0.8737, 0], ["Ag", "4a", 0, 0, 0.25]], "relaxed_in": "r²SCAN", "starting_structure": "a calculated one from the Alexandria database"}, "values": {"magnetic_order": "none", "kind_of_order_is_decided_in_this_method": true, "net_moment_μB_per_formula_unit": 0.0}, "ground_state": {"method": "r²SCAN", "program": "dft", "energy_above_hull_meV_per_atom": 18}, "notes_on_the_results": {"notes": ["No lower state came from starting with parallel or opposed spins. The first, coarse run had moments, which died in the relaxation."]}}